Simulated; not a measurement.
{"formula": "Ni2Mn3W(PO4)6", "space_group": "P1", "property": "effective masses", "method": {"name": "r²SCAN+U without spin–orbit coupling or phonons, as the bare bands' conductivity masses, averaged over each edge's carriers at 300 K", "program": "The DFT code and BoltzTraP2 26.3.1"}, "notes": ["A carrier's mass is the harmonic mean over directions.", "The distance to the next band is the least at one k-point, among the states within 0.1 eV of the edge.", "A density-of-states mass is that of one band with both spins which would hold as many carriers.", "The moments are held in their order, which a real crystal may have lost at 300 K. Another order, even of nearly the same energy, can halve or double a heavy mass.", "Values are capped at 50 mₑ. A heavier mass is only rough, and the interpolation's noise can make it far too light.", "These masses can depend strongly on the U, and with the same U two codes differed by a quarter in one of our tests. Real carriers in such a crystal may hop as small polarons, which are left out.", "Coordinates of k are in the reciprocal axes of the conventional cell.", "The remaining notes are on the crystal's structure and ground state.", "In our tests on oxides, the gap in r²SCAN with a U missed measured ones by 0.5 eV on average, and was about as often too wide as too narrow.", "r²SCAN+U can choose the wrong magnetic order, or give one to a crystal that really has none.", "With a U, an order of the d orbitals can distort a crystal far more than it really does."], "caution": "Some of these results are doubtful; see the notes after them.", "structure": {"cell": {"a": 8.397, "b": 8.408, "c": 8.567, "alpha": 61.15, "beta": 61.31, "gamma": 61.51}, "sites": [["Ni", "1a", 0, 0, 0], ["Ni", "1a", 0.4965, 0.509, 0.5091], ["Mn", "1a", 0.1368, 0.1466, 0.1424], ["Mn", "1a", 0.6486, 0.644, 0.6436], ["Mn", "1a", 0.856, 0.8568, 0.855], ["W", "1a", 0.3558, 0.3542, 0.3562], ["P", "1a", 0.0473, 0.7578, 0.4511], ["P", "1a", 0.2498, 0.5464, 0.9512], ["P", "1a", 0.4508, 0.0374, 0.7523], ["P", "1a", 0.5387, 0.9504, 0.2456], ["P", "1a", 0.7571, 0.45, 0.0489], ["P", "1a", 0.9405, 0.2531, 0.5522], ["O", "1a", 0.0372, 0.8039, 0.6034], ["O", "1a", 0.0622, 0.9138, 0.2549], ["O", "1a", 0.1004, 0.7379, 0.9608], ["O", "1a", 0.1098, 0.338, 0.4751], ["O", "1a", 0.182, 0.3885, 0.9949], ["O", "1a", 0.2527, 0.5908, 0.4162], ["O", "1a", 0.2544, 0.0469, 0.9015], ["O", "1a", 0.3335, 0.4756, 0.1157], ["O", "1a", 0.3818, 0.0074, 0.1718], ["O", "1a", 0.4101, 0.5624, 0.759], ["O", "1a", 0.416, 0.2446, 0.5879], ["O", "1a", 0.4672, 0.1128, 0.3355], ["O", "1a", 0.5088, 0.8859, 0.6691], ["O", "1a", 0.5478, 0.7577, 0.4025], ["O", "1a", 0.5925, 0.4102, 0.2522], ["O", "1a", 0.6022, 0.028, 0.8029], ["O", "1a", 0.6842, 0.494, 0.8991], ["O", "1a", 0.7315, 0.9631, 0.1015], ["O", "1a", 0.7479, 0.4209, 0.5681], ["O", "1a", 0.8063, 0.6024, 0.0408], ["O", "1a", 0.8929, 0.6837, 0.4951], ["O", "1a", 0.9161, 0.2512, 0.0632], ["O", "1a", 0.9515, 0.1075, 0.7426], ["O", "1a", 0.9732, 0.188, 0.4025]], "relaxed_in": "r²SCAN+U (U = 2.4 eV on Ni, 1.7 eV on Mn and 3 eV on W)", "starting_structure": "a calculated one from the Materials Project"}, "values": {"electron_mass_mₑ": 2.3, "electron_masses_by_direction_mₑ": {"along [11−1]": 1.1, "at 11° from [1−11]": 3.7, "at 11° from [1−1−1]": 9.0}, "electron_density_of_states_mass_mₑ": 2.4, "effective_density_of_conduction_states_at_300_K_per_cm3": 9.3e+19, "conduction_bottom_at": "near k = (0.55, 0.37, −0.08)", "distance_to_the_next_conduction_band_of_its_spin_eV": 0.36, "distance_to_the_conduction_bottom_of_the_other_spin_eV": 0.83, "hole_mass_mₑ": 19, "hole_masses_by_direction_mₑ": {"at 17° from [01−1]": 9.9, "at 18° from a": 18, "at 3° from [1−1−1]": "over 50"}, "hole_density_of_states_mass_mₑ": 8.9, "effective_density_of_valence_states_at_300_K_per_cm3": 6.6e+20, "valence_top_at": "zone-boundary point k = (0, 0, 0.5)", "distance_to_the_next_valence_band_of_its_spin_eV": 0.05, "distance_to_the_valence_top_of_the_other_spin_eV": 1.69}, "ground_state": {"method": "r²SCAN+U", "program": "dft", "energy_above_hull_meV_per_atom": 73, "magnetic_order": "ferrimagnetic", "kind_of_order_is_decided_in_this_method": false}, "notes_on_the_results": {"notes": ["Holes, whose edge lies at the zone-boundary point k = (0, 0, 0.5): 9.95 mₑ at 17° from [01−1], 18.1 at 18° from a and 310 at 3° from [1−1−1], with a harmonic mean of 18.9. Their density-of-states mass, that of one band with both spins which would hold as many carriers as all their valleys do, is 8.85 mₑ. At the edge's own wavevector, the next band of its spin lies 0.14 eV lower. Among the states within 0.1 eV of the edge, that vertical distance falls to about 0.05 eV. The other spin's edge lies about 1.69 eV lower.", "HSE06 puts the conduction bottom near k = (0.33, −0.33, 0), so the electrons' masses may differ from these.", "The gap of these bands, 0.26 eV, is well under HSE06's, 1.48, but HSE06 can overstate the gaps of such compounds, so either may be the nearer.", "The real crystal may be a metal, without these band edges.", "The remaining notes are on the crystal's structure and ground state.", "The crystal's relaxation began in space group R3 with 36 atoms in the primitive cell, and didn't keep that symmetry.", "The magnetic order is undecided, since the lowest states are too close to rank with confidence.", "The ground state's band edges weren't searched for again with spin–orbit coupling, so its gap with that may be too wide."], "on_the_method": {"known_error": "We have no test on magnets or on bands as narrow as its holes', whose masses depend strongly on the functional and the U, and whose real carriers often hop as small polarons."}}, "run_times": {"this_property": ["r²SCAN+U single point with band energies, 6 runs (36 atoms, 144 k-points, spin-polarised): from 2.0 min (bands at 1 k-point) to 6.7 min (bands at 320 k-points) on 16 vCPUs (AMD EPYC), summing to 29 min.", "BoltzTraP2, band interpolation and Boltzmann transport (36 atoms, 4 bands, 579 irreducible k-points): 5 s on 4 vCPUs (AMD EPYC).", "Together these used 7.8 vCPU-hours."]}}